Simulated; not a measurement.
{"formula": "BiSiTe3", "space_group": "P-31m", "property": "surface energy and band edges", "of": {"face": "(1 1 -2 6)", "termination": "Te (out of BiSiTe3), with Si0.5Te1.5 (out of BiSiTe3) at 1.15 Å, BiSi0.5Te1.5 (out of BiSiTe3) at 2.29 Å, BiSiTe2 (out of BiSiTe3) at 3.43 Å and BiSiTe3 at 4.57 Å beneath it as cut"}, "method": {"name": "r²SCAN+rVV10 on a slab", "program": "dft", "known_error": "In our r²SCAN tests on ten faces, ionisation energies were 0.8 eV too low on average and up to 1.7 (MgO and ZnO), and seven faces' affinities 0.4 eV off on average and up to 1.2; the surface energy is untested."}, "notes": ["Layers, chains or molecules can stay where the learned potential left them, with forces under the limit, so the outer atoms' moves are unsure.", "The cut isn't flat, but goes round some atoms.", "The cut breaks 2.7 Bi–Te (3.16 Å) bonds per nm², for the two new faces together.", "The slab is bare and stoichiometric. A learned potential (PET-OMat) chose its cut and starting positions, from which r²SCAN+rVV10 relaxed it, with its middle held. A reconstruction may have been missed.", "The remaining notes are on the crystal's structure and ground state.", "The ground state's two gaps alone don't show whether spin–orbit coupling has inverted the bands.", "Without spin–orbit coupling, the gap in r²SCAN+rVV10 of a compound of Pb, Bi or Po can be far wider than the real one, as it is in PbTe and Bi₂Te₃.", "With spin–orbit coupling a gap in r²SCAN+rVV10 is usually too narrow, unless the bands are inverted, so it needn't be nearer the real one than the gap without."], "caution": "Some of these results are doubtful; see the notes after them.", "values": {"surface_energy_J_per_m2": 0.29, "ionisation_energy_eV": 5.02, "electron_affinity_eV": 4.08, "gap_at_face_eV": 0.95, "tensile_surface_stress_averaged_over_directions_N_per_m": 0.1, "outer_atoms_move_out_from_slab_middle_A": {"Te": -0.1}}, "structure": {"cell": {"a": 7.294, "c": 7.306}, "sites": [["Bi", "2c", "1/3", "2/3", 0], ["Si", "2e", 0, 0, 0.1584], ["Te", "6k", 0.3265, 0, 0.2725]], "relaxed_in": "r²SCAN+rVV10", "starting_structure": "a calculated one, made by putting other elements into a structure from the Materials Project or the Crystallography Open Database and relaxing it with the learned potential PET-OMat", "slab": {"atoms": 140, "thickness_A": 16.2, "surface_cell": {"a": 12.63, "b": 23.07, "gamma": 90.0}}}, "ground_state": {"method": "r²SCAN+rVV10", "program": "dft", "energy_above_hull_meV_per_atom": 0, "magnetic_order": "none"}, "notes_on_the_results": {"notes": ["HSE06 wasn't run on this slab, and so gives no band edges, but it gives the crystal a gap of 1.18 eV.", "The values leave out spin–orbit coupling, which takes the crystal's gap from 0.95 to 0.24 eV, and can move both band edges. If it inverts the bands, the real face may have states that cross the gap.", "Another cut of this face gives 0.3 J/m²."]}, "run_times": {"this_property": ["The learned potential PET-OMat, first guess at the structure, which DFT may not use (10 atoms): 9 s on 4 vCPUs (AMD EPYC).", "The learned potential PET-OMat, screening and relaxations of candidate slabs, 3 runs (at most 128 atoms): from 78 s (1 face) to 4.1 min (14 faces) on 16 vCPUs (AMD EPYC), summing to 7.0 min.", "r²SCAN+rVV10 relaxation in a fixed cell, 8 runs (cell with vacuum): from 10 s (30 atoms, 9 k-points, 2 steps) to 6.2 min (140 atoms, 2 k-points, 10 steps) on 16 vCPUs, summing to 20 min.", "r²SCAN+rVV10 single point, 7 runs: from 8 s (10 atoms, 36 k-points) to 26 s (30 atoms, 9 k-points, cell with vacuum) on 4 vCPUs (AMD EPYC), summing to 1.9 min.", "r²SCAN+rVV10 single point, 7 runs (cell with vacuum): from 23 s (50 atoms, 2 k-points) to 3.5 min (140 atoms, 6 k-points) on 16 vCPUs (AMD EPYC), summing to 11 min.", "r²SCAN+rVV10 single point with band energies, 4 runs (cell with vacuum): from 20 s (30 atoms, 9 k-points, bands at 7 k-points) to 8.4 min (140 atoms, 6 k-points, bands at 9 k-points) on 16 vCPUs (AMD EPYC), summing to 16 min.", "r²SCAN+rVV10 single point with band energies, 2 runs (10 atoms, bands at 1 k-point): 9 s (3×3×3 k-mesh) and 11 s (4×4×4 k-mesh) on 4 vCPUs (AMD EPYC).", "HSE06 single point with band energies (10 atoms, 4×4×4 k-mesh, bands at 2 k-points): 33 s on 16 vCPUs (AMD EPYC).", "HSE06 single point (20 atoms, 4 k-points, cell with vacuum): 1.8 min on 16 vCPUs (AMD EPYC).", "HSE06 single point (50 atoms, 2 k-points, cell with vacuum): 54 min on 32 vCPUs (AMD EPYC).", "Together these used 44 vCPU-hours.", "These runs were for 4 cuts of its faces together."]}}